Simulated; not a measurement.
{"formula": "FeNi3", "space_group": "Pmmn", "property": "orbital make-up of the electronic states", "method": {"name": "r²SCAN, with Löwdin's projections of the states", "program": "our DFT code", "known_error": "In our tests on 61 crystals, our DFT code and VASP agreed within 0.05 eV on a centre and 1 point on a share nine times in ten, but another choice of orbitals often changes a share by 10 to 60% of itself, and typically moves a centre by 0.1 eV, or by 0.3 for an early metal's d and 0.7 for a metal's p."}, "notes": ["Our DFT code projects the states on free atoms' orbitals, made orthogonal by Löwdin's method, and our own script averages over energy, so counts and shares are approximate.", "A shell's centre is the mean energy of the middle 80% of its filled states, over all its element's atoms, and its marks are the means around their 10% and 90% points. Its count includes its share of the bonds, so a formally empty shell has one too.", "Energies are from the Fermi level, and states are counted down to −12 eV. A shell may have gaps between its marks, so its centre is a mean and needn't be a level. Weight in a distant band can pull a mark far out, and the centre too.", "Densities of states are of both spins, and are converged to about 5%, except beside narrow peaks and in dips. Those at the Fermi level are averaged over about 0.1 eV, so beside a steep edge they take in its tail.", "The rest of the states lies in shells that aren't named, such as most elements' outer s, or in no orbital, as between the atoms. Most metals' empty p shells aren't projected on, so their neighbours' counts and shares take in part of that weight.", "The remaining notes are on the crystal's structure and ground state.", "r²SCAN puts the magnetic metals Cr, Fe and Co too low in energy beside many of their compounds, so one that has been made can seem unstable, most of all where that element is among its competing phases.", "r²SCAN can give a metal moments that are too large, or that the real one lacks, and can choose the wrong order."], "values": {"filled_shells": {"Fe 3d": {"electrons_per_atom": 6.6, "centre_eV": -3.49, "lower_mark_eV": -5.3, "upper_mark_eV": -1.2}, "Ni 3d": {"electrons_per_atom": 8.8, "centre_eV": -2.4, "lower_mark_eV": -4.4, "upper_mark_eV": -0.9}}, "states_at_the_fermi_level_per_eV_per_atom": 0.71, "mean_states_per_eV_per_atom_in_ranges_from_the_fermi_level": {"−1.5 to 0 eV": 1.49, "−0.3 to 0 eV": 0.67, "0 to 0.3 eV": 0.66, "0 to 1.5 eV": 0.92}, "shares_at_the_fermi_level_percent": {"Ni 3d": 79, "Fe 3d": 8, "the rest": 13}, "states_at_the_fermi_level_per_eV_per_atom_of_its_element": {"Fe 3d": 0.23, "Ni 3d": 0.75}}, "structure": {"origin_choice": 2, "cell": {"a": 4.033, "b": 4.986, "c": 4.31}, "sites": [["Fe", "2a", 0.25, 0.25, 0.1676], ["Ni", "2b", 0.25, 0.75, 0.1732], ["Ni", "4e", 0.25, 0.0033, 0.668]], "relaxed_in": "r²SCAN", "starting_structure": "a calculated one from the Alexandria database"}, "ground_state": {"method": "r²SCAN", "program": "our DFT code", "energy_above_hull_meV_per_atom": 37, "magnetic_order": "ferromagnetic"}, "notes_on_the_results": {"notes": ["Within 1.5 eV of the Fermi level the density of states, per eV and atom and averaged over about 0.1 eV, is highest (3.41) at −1.35 eV. It stays above half of that from −2.03 to −1.12 eV. Within 1.5 eV of the Fermi level it is lowest (0.54) at −0.40 eV.", "The remaining notes are on the crystal's structure and ground state.", "The crystal lies 37 meV per atom above another structure of this formula, a measured one (COD 9013941) in space group Pm-3m."]}, "run_times": {"this_property": ["Our DFT code, r²SCAN single point with density of states (8 atoms, 504 k-points, 3,120-point k-mesh for the density of states, spin-polarised): 44 s on 16 vCPUs (AMD EPYC)."]}}